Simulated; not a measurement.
{"formula": "Ca5Ni6Ge6", "space_group": "Im-3m", "property": "relaxed structure and formation energy", "method": {"name": "r²SCAN", "program": "dft", "known_error": "On alloys and other crystals with few anions or none in our tests, it missed measured formation enthalpies by 0.05 eV per atom and volumes by 1.5% on average. Its competing phases and elements may have used any of our builds. Put on one zero, their energies agreed within 0.13 meV per atom in nine of ten, but about one magnetic run in fifty ended in another state."}, "notes": ["A learned potential took the relaxation's first steps, and DFT finished it. No distortion of lower symmetry was looked for, except any that an order of spins or orbitals brings, so the crystal may be unstable against one.", "The hull is built from a list of measured and predicted phases of these elements, in the same method. Most of those were relaxed by a learned potential and then loosely by DFT, which in a few left the potential's cell as it was.", "In our tests the cohesive energies of 22 transition metals missed by 0.4 eV per atom on average, and a compound carries its elements' errors in proportion.", "The states at the Fermi level are averaged over about 0.1 eV.", "A label such as Ca1 counts that element's sites, in the structure's order.", "The formation energy is relative to fcc Ca, ferromagnetic fcc Ni and diamond Ge.", "Our list of phases has no other structure of this formula, so none was compared."], "values": {"formation_energy_eV_per_atom": -0.547, "energy_above_hull_meV_per_atom": 31, "cohesive_energy_eV_per_atom": 4.17, "band_gap_eV": 0.0, "states_at_fermi_level_per_eV_per_atom": 0.36, "unenhanced_sommerfeld_coefficient_mJ_per_K2_per_mol_of_atoms": 0.86, "density_g_per_cm3": 5.44, "volume_Å3_per_atom": 17.76, "magnetic_order": "none", "dimensions_of_bonding": 3, "is_polar": false, "nearest_neighbours_Å": {"Ni–Ge": 2.45, "Ca–Ge": 2.98, "Ca–Ni": 2.99}, "neighbours": {"Ca1": "6 Ge at 2.98 Å and 8 Ca at 3.66 Å", "Ca2": "6 Ni at 2.99 Å, 6 Ge at 3.11 Å and 2 Ca at 3.66 Å", "Ni": "4 Ge at 2.45 Å, 4 Ni at 2.99 Å and 4 Ca at 2.99 Å", "Ge": "4 Ni at 2.45 Å, 1 Ge at 2.49 Å and 5 Ca (1 at 2.98 and 4 at 3.11 Å)"}, "lowest_mixture_of_other_formulas": [{"formula": "Ca3Ni4Ge4", "space_group": "I-43m", "share_of_atoms": 0.647, "formation_energy_eV_per_atom": -0.574, "structure_is_from": "Alexandria"}, {"formula": "CaNiGe", "space_group": "P2_1/c", "share_of_atoms": 0.353, "formation_energy_eV_per_atom": -0.585, "structure_is_from": "Alexandria"}], "energy_above_that_mixture_meV_per_atom": 31}, "structure": {"cell": {"a": 8.452}, "sites": [["Ca", "2a", 0, 0, 0], ["Ca", "8c", 0.25, 0.25, 0.25], ["Ni", "12d", 0.25, 0, 0.5], ["Ge", "12e", 0.3524, 0, 0]], "relaxed_in": "r²SCAN", "before_relaxation": {"source": "a guess, made by putting other elements into another crystal's structure, and relaxing or resizing it with learned potentials", "space_group": "Im-3m", "cell": {"a": 8.513}, "sites": [["Ca", "2a", 0, 0, 0], ["Ca", "8c", 0.25, 0.25, 0.25], ["Ni", "12d", 0.25, 0, 0.5], ["Ge", "12e", 0.3536, 0, 0]]}}, "notes_on_the_results": {"notes": ["The relaxed crystal is itself among the listed phases, one built by analogy with a form of Ca₅Pd₆Ge₆.", "No lower state came from starting with parallel spins."]}, "run_times": {"relaxation_and_ground_state": ["The learned potential PET-OMat, first guess at the structure, which DFT may not use (17 atoms): 9 s on 4 vCPUs (AMD EPYC).", "r²SCAN single point, 5 runs (17 atoms): from 9 s (5×5×5 k-mesh, light settings) to 17 s (7×7×7 k-mesh) on 4 vCPUs (AMD EPYC), summing to 68 s.", "r²SCAN relaxation (17 atoms, 5×5×5 k-mesh, 5 steps): 8 s on 16 vCPUs (AMD EPYC).", "r²SCAN single point with band energies (17 atoms, 6×6×6 k-mesh, bands at 47 k-points): 16 s on 16 vCPUs (AMD EPYC).", "Together these used 12 vCPU-minutes."]}}